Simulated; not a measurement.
{"formula": "Si3N4", "space_group": "P31c", "property": "a dopant's or impurity's charge states, levels and formation energy", "of": {"defect": "Cd on Si's site", "site": ["Si", "6c", 0.0863, 0.8328, 0.2922]}, "series": ["Guests on Si's site in Si3N4 (P31c)", "Cd on Si's site in different crystals"], "results": {"r²SCAN": {"method": {"name": "r²SCAN supercell at one k-point, searched from several starting structures in PBEsol, corrected for its size, and set against HSE06's band edges, with the energies of the states that are stable or nearly so from a larger supercell of 168 atoms", "program": "VASP 6.6.1 for the supercells and the alignment of the band edges, and our DFT code for the host's permittivities, gap in HSE06 and competing phases, with our own scripts for the search, the relaxations and the size correction", "known_error": "As it's run here, against 16 measured levels of s and p elements on a site (12 in Si or Ge), this method was 0.09 eV off on average, or 7% of the gap (34% at worst), where guessing mid-gap is 31% off. That passed our mark. It gave no value for 2 more. The tests of the method as it's run here weren't blind: the calculation, and our rules for which values count, were refined after results on those cases had been seen, though nothing was fitted to them. Localised holes have come out as much as 0.8 eV too deep, which for Zn in Ga₂O₃ was 108% of the measured depth. Formation energies were checked only for 8 interstitial 3d metals in Si, and were 0.43 eV (16%) from measured ones on average, and mostly too low.", "formation_energies": "They are VASP's, all lowered by 0.20 eV, which is our DFT code's difference from it on single points at a charge of −2, each with its own elements. That is because VASP's PAW files here are lighter."}, "values": {"host_band_gap_in_HSE06_eV": 6.13, "stable_charges": [0, -1, -2], "further_charges_may_be_stable": true, "transition_levels": [{"charges": "0/-1", "above_valence_band_eV": null, "below_conduction_band_eV": null}, {"charges": "-1/-2", "rests_on": "the carrier's orbital in the distorted cell without it, which avoids self-interaction", "above_valence_band_eV": 1.85, "below_conduction_band_eV": 4.28, "kind": "hole localised at the defect"}], "formation_energy_with_fermi_level_at_valence_band_top_eV": {"0": 7.38, "-1": 8.42, "-2": 10.27}, "formation_energy_with_fermi_level_in_mid_gap_eV": 4.14, "growth_for_these_energies": {"favours_the_defect": "most", "chemical_potentials_from_elements_at_0_K_eV": {"Cd": 0.0, "Si": -1.6}, "in_equilibrium_with": ["elemental Cd", "N₂ gas at 1000 K and 1 bar"]}, "unpaired_electrons": {"0": 2, "-1": 1, "-2": 0}, "capture_of_a_carrier": {"charge_before": -1, "captures": "electron", "zero_phonon_line_eV": 4.28, "relaxation_energy_eV": 0.75, "mean_phonon_energy_meV": 95, "huang_rhys_factor": 7.8, "classical_barrier_to_nonradiative_capture_eV": 4.17, "emission_peak_if_radiative_eV": 3.53, "emission_width_at_300_K_eV": 0.64}}, "bader_charges": {"method": "Bader's partition of r²SCAN's density in our DFT code, on VASP's structures and spins, in units of e. They are usually much smaller than formal charges.", "by_the_cell's_charge": {"+1": {"guest": 1.16, "atom_that_it_replaces": 3.22, "nearest_neighbours": [{"element": "N", "count": 4, "mean_charge": -1.9, "in_the_perfect_crystal": -2.41}]}, "0": {"guest": 1.14, "atom_that_it_replaces": 3.22, "nearest_neighbours": [{"element": "N", "count": 4, "mean_charge": -2.02, "in_the_perfect_crystal": -2.41}]}, "−2": {"guest": 1.09, "atom_that_it_replaces": 3.22, "nearest_neighbours": [{"element": "N", "count": 4, "mean_charge": -2.26, "in_the_perfect_crystal": -2.41}]}, "−4": {"guest": 1.08, "atom_that_it_replaces": 3.22, "nearest_neighbours": [{"element": "N", "count": 4, "mean_charge": -2.27, "in_the_perfect_crystal": -2.41}]}}}, "second_code": {"method": "Our DFT code repeated the stable states in r²SCAN as single points on VASP's structures and spins, with its own PAW files and its own energies of the elements. It then searched each for a lower electronic state, with the spin free and the atoms held. The structures, the band edges, any change in a larger supercell and any hydrogen-like estimate are taken from the first calculation, so those aren't checked. For a localised carrier only the closed shell at its structure was repeated, since its energy is taken from that.", "levels_above_valence_band": {"(−1/−2)": {"VASP_eV": 1.85, "dft_eV": 1.84, "difference_as_percent_of_the_gap": -0.3}}, "formation_energy_from_the_elements_in_mid_gap": {"VASP_eV": 5.94, "dft_eV": 5.74, "difference_as_percent": -3.4}, "search_by_charge": {"+1": "It found no state more than 0.05 eV lower.", "0": "It found no state more than 0.05 eV lower.", "−2": "It found no state more than 0.05 eV lower.", "−4": "It found no state more than 0.05 eV lower."}}}, "HSE06": {"method": {"name": "HSE06 supercell at one k-point, with the atoms relaxed from where r²SCAN left them after a search in PBEsol, and from its own state with a further hole, and corrected for its size, with r²SCAN's changes of energy in a larger supercell of 168 atoms", "program": "Our DFT code, after the semilocal runs in VASP 6.6.1, with our own scripts for the search, the relaxations and the size correction", "known_error": "As it's run here, against 18 measured levels of s and p elements on a site (13 in Si or Ge), this method was 0.08 eV off on average, or 9% of the gap (36% at worst), and mostly too high, where guessing mid-gap is 32% off. That passed our mark. The tests of the method as it's run here weren't blind: the calculation, and our rules for which values count, were refined after results on those cases had been seen, though nothing was fitted to them. It usually binds a localised hole less deeply than the study in r²SCAN does."}, "values": {"host_band_gap_eV": 6.13, "stable_charges": null, "transition_levels": [{"charges": "+2/0", "above_valence_band_eV": null, "below_conduction_band_eV": null}, {"charges": "0/-1", "above_valence_band_eV": 0.85, "below_conduction_band_eV": 5.29}, {"charges": "-1/-2", "above_valence_band_eV": 1.46, "below_conduction_band_eV": 4.68}, {"charges": "-2/-4", "above_valence_band_eV": null, "below_conduction_band_eV": null}], "capture_of_a_carrier": {"charge_before": -1, "captures": "electron", "zero_phonon_line_eV": 4.68, "relaxation_energy_eV": 0.84, "mean_phonon_energy_meV": 94, "huang_rhys_factor": 9.0, "classical_barrier_to_nonradiative_capture_eV": 4.37, "emission_peak_if_radiative_eV": 3.83, "emission_width_at_300_K_eV": 0.68}}}, "DD-RSH-CAM": {"method": {"name": "DD-RSH-CAM supercell at one k-point, with the atoms relaxed from where r²SCAN left them after a search in PBEsol, and corrected for its size, with r²SCAN's changes of energy in a larger supercell of 168 atoms", "program": "Our DFT code, after the semilocal runs in VASP 6.6.1, with our own scripts for the search, the relaxations and the size correction", "known_error": "As it's run here, against 16 measured levels of s and p elements on a site (13 in Si or Ge), this method was 0.10 eV off on average, or 10% of the gap (42% at worst), and mostly too high, where guessing mid-gap is 31% off. That passed our mark. It gave no value for 2 more. The tests of the method as it's run here weren't blind: the calculation, and our rules for which values count, were refined after results on those cases had been seen, though nothing was fitted to them. Localised holes have come out over 1 eV too deep, which for Li in MgO is over 150% of the measured depth."}, "values": {"host_band_gap_eV": 7.26, "stable_charges": null, "transition_levels": [{"charges": "+4/+3", "above_valence_band_eV": null, "below_conduction_band_eV": null}, {"charges": "+3/+2", "above_valence_band_eV": null, "below_conduction_band_eV": null}, {"charges": "+2/+1", "above_valence_band_eV": null, "below_conduction_band_eV": null}, {"charges": "+1/0", "above_valence_band_eV": null, "below_conduction_band_eV": null}, {"charges": "0/-1", "above_valence_band_eV": 1.58, "below_conduction_band_eV": 5.68}, {"charges": "-1/-2", "above_valence_band_eV": 2.18, "below_conduction_band_eV": 5.08}, {"charges": "-2/-4", "above_valence_band_eV": null, "below_conduction_band_eV": null}], "capture_of_a_carrier": {"charge_before": -1, "captures": "electron", "zero_phonon_line_eV": 5.08, "relaxation_energy_eV": 0.88, "mean_phonon_energy_meV": 95, "huang_rhys_factor": 9.3, "classical_barrier_to_nonradiative_capture_eV": 5.04, "emission_peak_if_radiative_eV": 4.2, "emission_width_at_300_K_eV": 0.7}}}}, "agreement": "This defect has no settled list of stable charges in HSE06 or DD-RSH-CAM, so the functionals aren't compared on those, or on whether it has donor or acceptor levels. Of the levels that can be compared, (0/−1) differs most: HSE06 and DD-RSH-CAM put it 14% and 22% of the way up their gaps, and differ by 8% of the gap. Levels that aren't settled in r²SCAN, HSE06 and DD-RSH-CAM are left out of this comparison, and may differ more. These results aren't independent: the hybrids start from r²SCAN's structures and spins, from each other's, or from their own with a further hole, and try no other charge, and r²SCAN takes HSE06's band edges.", "formation_energy_from_the_elements_in_mid_gap": {"about": "The guest comes from its element at 0 K, and any atom that it replaces returns to its own, so no compound limits their chemical potentials. The Fermi level is in the middle of HSE06's gap, and each method has its own lowest charge there. The elements have r²SCAN's structures and magnetic orders in each method, but for weak moments and moves worth under 0.05 eV, and any change that r²SCAN found in a larger supercell is added in each, unless the notes on HSE06 say otherwise. Unless it's noted otherwise, the r²SCAN and rev-vdW-DF2 values are VASP's, shifted by our DFT code's difference from it on single points in r²SCAN. The HSE06 value comes from the same code and supercells as its levels, with no dispersion forces. The rev-vdW-DF2 value comes from single points in VASP on r²SCAN's structures and spins, at each charge within 0.5 eV of the lowest in r²SCAN. HSE06's and rev-vdW-DF2's formation energies haven't been checked against measurements. The shift of VASP's values is 0.20 eV downwards.", "r²SCAN": {"program": "VASP, shifted towards our DFT code", "charge": -2, "energy_eV": 5.74}, "HSE06": {"program": "our DFT code", "charge": -2, "energy_eV": 5.69, "by_charge_with_fermi_level_at_valence_band_top_eV": {"0": 9.52, "−1": 10.36, "−2": 11.82}}, "rev-vdW-DF2": {"program": "VASP, shifted towards our DFT code", "charge": -2, "energy_eV": 5.62}, "agreement": {"on_the_sign": "they agree", "spread_eV": 0.12, "spread_as_percent_of_the_mean_size": 2}}, "explaining_quantities": {"about": "These are for the first supercell, and the charges that came out stable, except those whose energy is only an estimate. Each functional relaxes from the last one's structure, and stops once it's predicted to gain under 8 meV more (16 in r²SCAN, after its first step), so distances may be a few hundredths of an Å off its own minimum, or still the last one's. One k-point can split bonds that should be equal, by as much as 6% for a soft centre in a narrow gap, and so a splitting of that size doesn't show a real distortion. A guest's move off its site may be false too. Orbitals are Kohn–Sham ones at the supercell's one k-point, which misses the band edges, and count from that functional's own valence-band top with no correction for the cell's charge, so they aren't transition levels. The nearest atoms needn't all be bonded.", "host_band_edges_on_r²SCAN's_structure_with_the_mean_potentials_aligned": {"r²SCAN": {"valence_band_top_eV": 0.0, "conduction_band_bottom_eV": 5.33}, "HSE06": {"valence_band_top_eV": -0.71, "conduction_band_bottom_eV": 5.42}}, "host_static_permittivity_in_r²SCAN_principal_values": [7.6, 7.8, 7.8], "r²SCAN": {"moments_and_shares": "within VASP's atomic spheres", "nearest_atoms_of_the_replaced_atom_Å": {"N": [1.72, 1.73, 1.74, 1.74]}, "by_charge": {"+1": {"is_settled": false, "nearest_atoms_Å": {"N": [2.05, 2.06, 2.09, 2.11]}, "guest_off_its_site_Å": 0.1, "largest_move_of_a_host_atom_Å": 0.39, "the_cell's_moment_μB": 3, "moment_on_the_guest_μB": 0.08, "highest_filled_orbital": {"eV": -0.16, "percent_on_the_guest": 3}, "lowest_empty_orbital": {"eV": 0.07, "percent_on_the_guest": 10}}, "0": {"nearest_atoms_Å": {"N": [2.04, 2.07, 2.1, 2.11]}, "guest_off_its_site_Å": 0.06, "largest_move_of_a_host_atom_Å": 0.38, "the_cell's_moment_μB": 2, "moment_on_the_guest_μB": 0.05, "highest_filled_orbital": {"eV": 0.03, "percent_on_the_guest": 10}, "lowest_empty_orbital": {"eV": 0.28, "percent_on_the_guest": 10}}, "-1": {"nearest_atoms_Å": {"N": [2.06, 2.06, 2.1, 2.1]}, "guest_off_its_site_Å": 0.05, "largest_move_of_a_host_atom_Å": 0.41, "percent_of_the_trapped_carrier_on_the_guest": 2}, "-2": {"nearest_atoms_Å": {"N": [2.08, 2.09, 2.09, 2.13]}, "guest_off_its_site_Å": 0.07, "largest_move_of_a_host_atom_Å": 0.41, "the_cell's_moment_μB": 0, "highest_filled_orbital": {"eV": 0.43, "percent_on_the_guest": 6}, "lowest_empty_orbital": {"eV": 5.68, "percent_on_the_guest": 1}}, "-4": {"is_settled": false, "nearest_atoms_Å": {"N": [2.07, 2.09, 2.09, 2.13]}, "guest_off_its_site_Å": 0.1, "largest_move_of_a_host_atom_Å": 0.65, "the_cell's_moment_μB": 0, "highest_filled_orbital": {"eV": 2.39, "percent_on_the_guest": 0}, "lowest_empty_orbital": {"eV": 5.52, "percent_on_the_guest": 1}}}}, "HSE06": {"moments_and_shares": "Hirshfeld's and Voronoi's, in our DFT code", "nearest_atoms_of_the_replaced_atom_Å": {"N": [1.72, 1.73, 1.74, 1.74]}, "by_charge": {"+2": {"is_settled": false, "nearest_atoms_Å": {"N": [2.21, 2.22, 2.39, 2.55], "Si": [2.69, 2.71]}, "guest_off_its_site_Å": 2.58, "largest_move_of_a_host_atom_Å": 1.67, "the_cell's_moment_μB": 0, "highest_filled_orbital": {"eV": 0.08, "percent_on_the_guest": 2}, "lowest_empty_orbital": {"eV": 3.58, "percent_on_the_guest": 0}}, "0": {"is_settled": false, "nearest_atoms_Å": {"N": [2.02, 2.03, 2.1, 2.12]}, "guest_off_its_site_Å": 0.11, "largest_move_of_a_host_atom_Å": 0.39, "the_cell's_moment_μB": 2, "moment_on_the_guest_μB": 0.06, "highest_filled_orbital": {"eV": 0.06, "percent_on_the_guest": 5}, "lowest_empty_orbital": {"eV": 1.24, "percent_on_the_guest": 5}}, "-1": {"is_settled": false, "nearest_atoms_Å": {"N": [2.04, 2.05, 2.09, 2.1]}, "guest_off_its_site_Å": 0.06, "largest_move_of_a_host_atom_Å": 0.39, "the_cell's_moment_μB": 1, "moment_on_the_guest_μB": 0.02, "highest_filled_orbital": {"eV": 0.3, "percent_on_the_guest": 6}, "lowest_empty_orbital": {"eV": 1.63, "percent_on_the_guest": 2}}, "-2": {"is_settled": false, "nearest_atoms_Å": {"N": [2.06, 2.07, 2.07, 2.11]}, "guest_off_its_site_Å": 0.07, "largest_move_of_a_host_atom_Å": 0.39, "the_cell's_moment_μB": 0, "highest_filled_orbital": {"eV": 0.41, "percent_on_the_guest": 4}, "lowest_empty_orbital": {"eV": 6.48, "percent_on_the_guest": 0}}, "-4": {"is_settled": false, "nearest_atoms_Å": {"N": [2.06, 2.07, 2.07, 2.1]}, "guest_off_its_site_Å": 0.09, "largest_move_of_a_host_atom_Å": 0.66, "the_cell's_moment_μB": 0, "highest_filled_orbital": {"eV": 2.4, "percent_on_the_guest": 0}, "lowest_empty_orbital": {"eV": 6.32, "percent_on_the_guest": 0}}}}, "DD-RSH-CAM": {"moments_and_shares": "Hirshfeld's and Voronoi's, in our DFT code", "nearest_atoms_of_the_replaced_atom_Å": {"N": [1.72, 1.73, 1.74, 1.74]}, "by_charge": {"+4": {"is_settled": false, "nearest_atoms_Å": {"N": [2.32, 2.33, 2.37, 2.55, 2.65, 2.66, 2.84], "Si": [2.84, 2.87]}, "guest_off_its_site_Å": 2.9, "largest_move_of_a_host_atom_Å": 1.62, "the_cell's_moment_μB": 2, "moment_on_the_guest_μB": 0.01, "highest_filled_orbital": {"eV": -0.21, "percent_on_the_guest": 0}, "lowest_empty_orbital": {"eV": 2.86, "percent_on_the_guest": 2}}, "+3": {"is_settled": false, "nearest_atoms_Å": {"N": [2.27, 2.31, 2.34, 2.54, 2.74, 2.8], "Si": [2.73, 2.81]}, "guest_off_its_site_Å": 2.75, "largest_move_of_a_host_atom_Å": 1.63, "the_cell's_moment_μB": 1, "moment_on_the_guest_μB": 0.0, "highest_filled_orbital": {"eV": -0.01, "percent_on_the_guest": 2}, "lowest_empty_orbital": {"eV": 3.06, "percent_on_the_guest": 1}}, "+2": {"is_settled": false, "nearest_atoms_Å": {"N": [2.21, 2.22, 2.42, 2.55], "Si": [2.69, 2.72]}, "guest_off_its_site_Å": 2.57, "largest_move_of_a_host_atom_Å": 1.67, "the_cell's_moment_μB": 0, "highest_filled_orbital": {"eV": 0.05, "percent_on_the_guest": 2}, "lowest_empty_orbital": {"eV": 4.96, "percent_on_the_guest": 0}}, "+1": {"is_settled": false, "nearest_atoms_Å": {"N": [2.07, 2.07, 2.07, 2.08]}, "guest_off_its_site_Å": 0.04, "largest_move_of_a_host_atom_Å": 0.38, "the_cell's_moment_μB": 3, "moment_on_the_guest_μB": 0.07, "highest_filled_orbital": {"eV": -0.07, "percent_on_the_guest": 3}, "lowest_empty_orbital": {"eV": 2.6, "percent_on_the_guest": 4}}, "0": {"is_settled": false, "nearest_atoms_Å": {"N": [2.04, 2.08, 2.09, 2.1]}, "guest_off_its_site_Å": 0.04, "largest_move_of_a_host_atom_Å": 0.38, "the_cell's_moment_μB": 2, "moment_on_the_guest_μB": 0.04, "highest_filled_orbital": {"eV": 0.03, "percent_on_the_guest": 5}, "lowest_empty_orbital": {"eV": 2.72, "percent_on_the_guest": 3}}, "-1": {"is_settled": false, "nearest_atoms_Å": {"N": [2.05, 2.06, 2.1, 2.1]}, "guest_off_its_site_Å": 0.07, "largest_move_of_a_host_atom_Å": 0.4, "the_cell's_moment_μB": 1, "moment_on_the_guest_μB": 0.01, "highest_filled_orbital": {"eV": 0.29, "percent_on_the_guest": 5}, "lowest_empty_orbital": {"eV": 3.03, "percent_on_the_guest": 1}}, "-2": {"is_settled": false, "nearest_atoms_Å": {"N": [2.07, 2.07, 2.08, 2.11]}, "guest_off_its_site_Å": 0.07, "largest_move_of_a_host_atom_Å": 0.39, "the_cell's_moment_μB": 0, "highest_filled_orbital": {"eV": 0.4, "percent_on_the_guest": 3}, "lowest_empty_orbital": {"eV": 7.61, "percent_on_the_guest": 0}}, "-4": {"is_settled": false, "nearest_atoms_Å": {"N": [2.06, 2.07, 2.07, 2.1]}, "guest_off_its_site_Å": 0.09, "largest_move_of_a_host_atom_Å": 0.67, "the_cell's_moment_μB": 0, "highest_filled_orbital": {"eV": 2.54, "percent_on_the_guest": 0}, "lowest_empty_orbital": {"eV": 7.43, "percent_on_the_guest": 0}}}}}, "structure": {"host": {"relaxed_in": "r²SCAN", "relaxed_by": "our DFT code", "cell": {"a": 7.753, "c": 5.62}, "sites": [["Si", "6c", 0.082, 0.5124, 0], ["Si", "6c", 0.0863, 0.8328, 0.2922], ["N", "2a", 0, 0, 0.2929], ["N", "2b", "1/3", "2/3", 0.9444], ["N", "6c", 0.0034, 0.6852, 0.0387], ["N", "6c", 0.0456, 0.3902, 0.2727]], "starting_structure": "a calculated one from the Materials Project"}, "defect_in_r²SCAN": {"supercell_vectors_Å": [[3.876, -6.714, 5.62], [-7.753, 0.0, 5.62], [-3.876, -6.714, -5.62]], "the_16_nearest_atoms_from_the_guest_by_charge_Å": {"+1, not settled": [["N", -0.04, -1.24, 1.64], ["N", 1.76, 1.03, -0.27], ["N", -1.64, 1.3, -0.02], ["N", -0.24, -1.34, -1.61], ["Si", 2.4, 0.57, -1.77], ["Si", 1.17, -2.26, -1.7], ["Si", 0.24, -2.85, 1.16], ["Si", -1.1, -0.67, 2.83], ["Si", -1.11, 2.92, -0.05], ["N", -1.34, 1.06, 2.63], ["Si", 2.4, 1.69, 1.14], ["Si", -1.05, -0.68, -2.91], ["Si", -3.14, 0.48, -0.06], ["N", -1.35, 1.03, -2.76], ["N", -3.07, -1.24, -0.18], ["N", 1.52, 1.4, 2.62]], "0": [["N", -0.02, -1.2, 1.65], ["N", 1.76, 1.05, -0.25], ["N", -0.21, -1.31, -1.62], ["N", -1.63, 1.34, -0.03], ["Si", 2.39, 0.59, -1.73], ["Si", 1.19, -2.22, -1.69], ["Si", 0.26, -2.79, 1.19], ["Si", -1.05, -0.64, 2.83], ["Si", -1.04, -0.65, -2.9], ["Si", -1.1, 2.96, -0.05], ["Si", -3.11, 0.52, -0.05], ["N", -1.32, 1.1, 2.65], ["Si", 2.41, 1.71, 1.14], ["N", -1.33, 1.06, -2.76], ["N", -3.05, -1.21, -0.16], ["N", 1.38, -3.02, -0.14]], "-1": [["N", 0.0, -1.19, 1.68], ["N", 1.76, 1.04, -0.22], ["N", -1.61, 1.34, -0.02], ["N", -0.25, -1.35, -1.59], ["Si", 2.38, 0.6, -1.68], ["Si", 1.16, -2.2, -1.67], ["Si", 0.26, -2.76, 1.2], ["Si", -1.04, -0.64, 2.83], ["Si", -1.04, -0.67, -2.85], ["Si", -3.11, 0.52, -0.03], ["Si", 2.39, 1.73, 1.13], ["Si", -1.09, 2.96, -0.03], ["N", -1.32, 1.1, 2.65], ["N", -1.34, 1.06, -2.73], ["N", -3.06, -1.2, -0.15], ["N", 1.38, -3.02, -0.12]], "-2": [["N", -1.6, 1.33, -0.02], ["N", 1.85, 0.96, -0.2], ["N", 0.08, -1.23, 1.69], ["N", -0.18, -1.39, -1.6], ["Si", 2.45, 0.55, -1.67], ["Si", -1.05, 2.86, -0.03], ["Si", 1.23, -2.24, -1.67], ["Si", -3.02, 0.51, -0.03], ["Si", 0.33, -2.8, 1.21], ["Si", -0.96, -0.68, 2.84], ["Si", -0.97, -0.71, -2.87], ["Si", 2.46, 1.67, 1.13], ["N", -1.24, 1.04, 2.75], ["N", -1.26, 1.01, -2.82], ["N", -3.0, -1.24, -0.14], ["N", 1.45, -3.06, -0.12]], "-4, not settled": [["N", -1.61, 1.31, -0.02], ["N", 1.83, 0.96, -0.24], ["N", 0.07, -1.26, 1.66], ["N", -0.17, -1.37, -1.62], ["Si", 2.44, 0.56, -1.72], ["Si", -1.09, 2.85, -0.05], ["Si", 1.23, -2.23, -1.71], ["Si", -0.96, -0.7, 2.83], ["Si", -3.03, 0.5, -0.09], ["Si", 0.34, -2.83, 1.17], ["Si", -0.98, -0.72, -2.89], ["Si", 2.44, 1.67, 1.1], ["N", -1.26, 1.02, 2.74], ["N", -3.0, -1.25, -0.18], ["N", -1.26, 0.98, -2.85], ["N", 1.58, 1.39, 2.61]]}}}, "notes": {"on all the methods": ["Charges from +4 to −4 were calculated, in a supercell of 84 atoms whose images lie 9.6 Å apart. There, at one mean-value k-point, away from Γ, VASP relaxed 213 defect structures with PBEsol, and then, with r²SCAN, the best at each charge that the defect held. A relaxation stops, often at its first step in the second functional, once it is predicted to gain under 4 meV more in the first or 8 meV in the second (16 after its first step), and that gain is counted. One that runs out of steps may have up to 50 meV left. The size correction (after Kumagai and Oba) uses a static permittivity of 7.6 to 7.8 by axis. Of the structures in PBEsol, 72 began from random distortions on the reported site, at charges of +3, +2, +1, 0, −1, −2, −3 and −4, and eleven of these came to no usable end. Where PBEsol left other forms near the best there, the lowest few were relaxed in r²SCAN too. Last, eight in PBEsol began from the best structure of a nearby charge, which led to a lower state at a charge of +4. That stage, with its finds carried to nearby charges, lowered the first supercell's own state by 0.14 eV at +4. Since the first supercell's size can decide between close structures, one more of them, at a charge of −4, was relaxed in r²SCAN in a larger one too. No clearly lower state came of that. Each of two sites of Si had its own search through the charges. The numbers here are for the site Si2, on which the defect costs least in PBEsol at a charge of −2.", "The levels on the other site are only for information, and are from r²SCAN's energies in the first supercell, counted from HSE06's valence-band top. On Si1 it costs 0.03 eV more in mid-gap, and has (+4/+3) at 0.15 eV; (+3/0) at 0.71 eV; (0/−1) unsettled at 0.83 eV; (−1/−2) at 2.14 eV, though not all of that is settled.", "Only the nearest neighbours are listed, so longer bonds may be left out.", "An element's sites are numbered in the order in which the structure lists them.", "Every value leaves out spin–orbit coupling, which in r²SCAN hardly changes the host's gap.", "The host was relaxed with its symmetry kept. On a coarser k-mesh that both codes took, VASP's gap with the supercell's PAW files differs from our DFT code's in HSE06 by +0.006 eV (+0.1%), and in DD-RSH-CAM by +0.043 eV (+0.6%). The conduction-band bottom is set by our DFT code's gap, so depths below it from VASP's cells would change by as much against VASP's own.", "DD-RSH-CAM's share of exact exchange comes from the electronic permittivity in r²SCAN, and wasn't made self-consistent. Fitted to the screening in the random-phase approximation on r²SCAN's bands, its inverse range is 1.46 Å⁻¹.", "The search can still miss a lower structure. In 91 settled defects of a random sample, twelve further random starting structures at each charge that they held lowered the least energy at some Fermi level by over 0.1 eV in 11, in r²SCAN's first supercell. The median of those falls was 0.4 eV (17% of the gap), and the largest 1.9 eV. Counting unstable charges too, 27 of 424 states fell by over 0.1 eV. This record's values include no such further random structures.", "At a charge of +4, the search's last stage replaced its earlier state, for a gain of under 0.5 eV. That earlier state could still be the lower in a larger supercell or a hybrid.", "To scale any error here, 0.1 eV is 1.6% of this crystal's gap in HSE06. The tests and other runs of ours that the methods' notes cite mostly used earlier builds of the programs."], "on r²SCAN": ["Aligned by the mean electrostatic potential, HSE06's valence-band top lies 0.71 eV below r²SCAN's, and its conduction-band bottom 0.09 eV above r²SCAN's, whose gap is 5.33 eV with the supercell's settings. Unless it is said below, a deep level stays put while those edges move, so its depth changes by that edge's shift.", "With r²SCAN, VASP also relaxed the states that are stable or nearly so in a larger supercell, of 168 atoms whose images lie 13.4 Å apart, and corrected them likewise. That changed their energies by +0.29 eV at +3, +0.23 eV at +2, +0.02 eV at +1, +0.03 eV at 0, −0.02 eV at −1, +0.02 eV at −1 with the hole trapped, −0.03 eV at −2, +0.12 eV at −3 and 0.00 eV at −4. The results include those changes, while the structures and the relaxation that follows a capture are the first cell's. Any other charge takes the change of the nearest one that was repeated without a trapped carrier. Counting from the valence-band top, the first cell alone gave (+2/−1) unsettled at 0.57 eV; (−1/−2) at 1.90 eV; (−2/−4) at 5.99 eV. Not all of that is settled. A still larger cell might move (+1/0) by up to as much again, either way.", "The level (0/−1) isn't settled, since if the localised hole comes out too deep, it comes out too near the valence band. The crossing (0/−2) doesn't depend on that, and lies 1.45 eV above the valence-band top. At the level (−1/−2) the hole is localised on a single N (one with 1 Cd and 2 Si neighbours). Its energy is taken from the orbital that it empties, in the distorted cell with that orbital filled, since r²SCAN would spread it out, and moves with the valence-band top from r²SCAN to HSE06. It isn't clear whether one of its orbitals shifts with a band edge from r²SCAN to HSE06, which leaves its donor level (between 5.58 and 5.90 eV below the conduction-band bottom) unsettled.", "At a charge of −2, it has 4 N at 2.08 to 2.13 Å, where Si had 4 N at 1.73 Å. At a charge of 0, with two unpaired electrons and 52% of the atoms' spin on three N, it has 4 N at 2.04 to 2.11 Å, where Si had 4 N at 1.73 Å. At a charge of −4, it has 4 N at 2.07 to 2.13 Å, where Si had 4 N at 1.73 Å. At a charge of +1, with three unpaired electrons and 57% of the atoms' spin on four N, it has 4 N at 2.05 to 2.11 Å, where Si had 4 N at 1.73 Å. At a charge of −1 the defect has the localised hole. 62% of its orbital is on one N, with 19% in all on two more N nearby. The first N's 2 bonds to Si, of 1.63 Å, lengthen by 0.08 Å, and its bond to Cd, of 2.08 Å, lengthens by 0.02 Å.", "At a charge of +2 it or the atoms near it can rearrange, but the best such structure that was found misses being stable by 0.08 eV where it comes nearest: it has 4 N at 2.24 to 2.56 Å and 2 Si at 2.70 to 2.73 Å, where Si had 4 N at 1.73 Å (of which 2 N are now 4.03 to 4.26 Å away), and lies 2.6 Å off the site, and one N atom has moved 1.7 Å off its site, and two N have formed a bond of 1.32 Å.", "At a charge of −1 the defect can capture an electron from the conduction-band bottom, which frees 4.28 eV. The atoms then move, by 1.3 amu^½ Å in mass-weighted distance, and give 0.75 eV to phonons, so the emission peaks at 3.53 eV. Of that relaxation, 0.23 eV is the correction for the cell's size, mostly for the ions' polarisation beyond it. The motion and its forces are only those within the cell. By the forces that set off that motion, the phonons' mean energy is 95 meV, and so the Huang–Rhys factor is 7.8. That makes the band 0.63 eV wide at half its height in the cold, and 0.64 eV at 300 K. The two states' parabolas cross 4.2 eV up, which is the classical barrier to capture without light. Any error in HSE06's gap passes into these energies. Stiff modes rule the phonons' mean energy, so the Huang–Rhys factor is a lower bound. The electron is taken from its band's edge, though by this method it first traps itself in this crystal, by 0.35 eV, which would lower the zero-phonon line by as much. In our tests of an earlier version of this method in GaN, emission peaks were 0.15 to 0.9 eV too low, or 4 to 26% of its gap.", "At a charge of +2 at least one starting structure didn't settle, or moved atoms too far out for this cell, and is left out.", "At a charge of +1, but for the move of the valence-band top to HSE06's, holes are bound hardly more deeply than in the perfect crystal, if at all, and may lie on the host. So that charge isn't counted. At a charge of −4, but for the move of the conduction-band bottom to HSE06's, electrons are bound hardly more deeply than in the perfect crystal, if at all, and may lie on the host. So that charge isn't counted. By this method a hole also traps itself in the perfect crystal, by perhaps 0.29 eV, so no more than the rest of its depth binds it to the defect. Whether a charge more positive than 0 is stable isn't known, since that turns on an energy that this method can't give. Whether a charge more negative than −2 is stable isn't known, since that turns on an energy that this method can't give.", "These numbers aren't settled, and are only for information. With the Fermi level at the valence-band top, the formation energy came out at 7.62 eV at a charge of +4, 7.00 eV at +3, 6.91 eV at +2, 6.83 eV at +1, 16.87 eV at −3 and 22.27 eV at −4. Counted from the valence-band top, the runs put the level (+1/0) at 0.55 eV, the level (0/−1) at 1.04 eV and the level (−2/−4) at 6.00 eV.", "N₂ is taken as no richer than at 1000 K and 1 bar, and all else is at 0 K. With the Fermi level less than 1.00 eV below the conduction-band bottom its energy is below zero, so it would form until it had pushed the Fermi level back.", "The supercell's shape and volume were held, and the strain around this Cd reaches its images, so the formation energies may be too high or too low.", "The charge −1 may not be stable, since its hole moves with a band edge that may lie far beyond HSE06's. HSE06 often makes so wide a gap too narrow, by a few tenths of an eV or, in the widest, by over 2 eV, so levels may lie further from one edge or both than is given, and one just inside the true gap may be missed. The edges' error also passes into the formation energies of charged states, and of those with a shallow or localised carrier.", "The chemical potentials rest on energies at 0 K in r²SCAN, by our DFT code, of the elements, the host and any competing phases, each relaxed within its symmetry and searched for lower magnetic states in small cells. Those phases were picked from lists of known and predicted crystals by earlier calculations and learned potentials' estimates, so one may have been missed. Unmeasured cells that seem to be only the host with a little of the guest weren't counted."], "on HSE06": ["Our DFT code then relaxed the perfect cell and eleven of the defect's structures in HSE06, on the same lattice. The perfect cell's atoms moved by up to 0.01 Å, which gained 0.01 eV, and the defect's structures were given the same moves beforehand. The valence-band top and the gap of 6.13 eV are HSE06's by our DFT code for the crystal's own cell, whose atoms were relaxed likewise, but on a k-mesh and with its symmetry kept. That hardly changed the gap.", "The study in r²SCAN has these doubts. At a charge of +1, but for the move of the valence-band top to HSE06's, holes are bound hardly more deeply than in the perfect crystal, if at all, and may lie on the host. So that charge isn't counted. At a charge of −4, but for the move of the conduction-band bottom to HSE06's, electrons are bound hardly more deeply than in the perfect crystal, if at all, and may lie on the host. So that charge isn't counted. By this method a hole also traps itself in the perfect crystal, by perhaps 0.29 eV, so no more than the rest of its depth binds it to the defect. Whether a charge more positive than 0 is stable isn't known, since that turns on an energy that this method can't give. Whether a charge more negative than −2 is stable isn't known, since that turns on an energy that this method can't give. But for a further hole, the hybrid started only from its structures, so a level beside a charge of +1 and −4 isn't settled here either.", "At each structure's end our DFT code searched for a lower electronic state, with the net spin free. The atoms were held in that search, so it can miss a state that is lower only once they have moved. For the states that count it found none more than 0.03 eV lower.", "At a charge of 0 the defect was also relaxed from this hybrid's state at a charge of −1, with a further hole put on another N nearby, which gave the state that counts, whose gain on relaxing is from there. It takes the larger supercell's change at −1, whatever is said of its own charge.", "With r²SCAN, VASP also relaxed the states that are stable or nearly so in a larger supercell, of 168 atoms whose images lie 13.4 Å apart, and corrected them likewise. That changed their energies by +0.29 eV at +3, +0.23 eV at +2, +0.02 eV at +1, +0.03 eV at 0, +0.02 eV at −1, −0.03 eV at −2, +0.12 eV at −3 and 0.00 eV at −4. HSE06 wasn't run in that cell, and its energies at those charges are given the same changes. A still larger cell might move a level by up to as much again, either way. Any other charge takes the change of the nearest one that was repeated without a trapped carrier. Where its own hole is spread and not trapped, that state takes the change of the one without it.", "As the Fermi level rises through the gap, the defect's charge seems to go from +2 to 0, then −1, then −2, then −4. (+2/0) isn't settled, and came out 0.36 eV above the valence-band top and 5.77 eV below the conduction-band bottom. It takes more than one electron at once, but there the charge +1 lies 0.07 eV higher, so near that a negative U isn't shown. (0/−1) lies 0.85 eV above the valence-band top and 5.29 eV below the conduction-band bottom. (−1/−2) lies 1.46 eV above the valence-band top and 4.68 eV below the conduction-band bottom. (−2/−4) isn't settled, and came out 5.88 eV above the valence-band top and 0.25 eV below the conduction-band bottom. It takes more than one electron at once (negative U), and there the charge −3 lies 0.68 eV higher.", "Counting from the valence-band top, the study from r²SCAN's energies, in the same gap, has (+1/0) at 0.55 eV; (0/−1) unsettled at 1.04 eV; (−1/−2) at 1.85 eV; (−2/−4) at 6.00 eV. That study's energy at a charge of −1 isn't plain r²SCAN's, whose self-interaction tends to spread a carrier. The trapped hole's energy is taken from its orbital, as calculated in the same structure without that carrier. Not all of that study's levels are settled.", "At a charge of −2, it has 4 N at 2.06 to 2.11 Å, where Si had 4 N at 1.73 Å. At a charge of −1, with one unpaired electron and 59% of the atoms' spin on one N, it has 4 N at 2.04 to 2.10 Å, where Si had 4 N at 1.73 Å. At a charge of 0, with two unpaired electrons and 60% of the atoms' spin on two N, it has 4 N at 2.02 to 2.12 Å, where Si had 4 N at 1.73 Å. At a charge of −4, it has 4 N at 2.06 to 2.10 Å, where Si had 4 N at 1.73 Å. At a charge of +2, it has 4 N at 2.21 to 2.55 Å and 1 Si at 2.69 Å, where Si had 4 N at 1.73 Å (of which 2 N are now 4.01 to 4.24 Å away), and lies 2.6 Å off the site, and one N atom has moved 1.7 Å off its site, and two N have formed a bond of 1.30 Å.", "The defect's own relaxation in HSE06 gained 0.04 eV at +4, 0.05 eV at +3, 0.06 eV at +2, 0.16 eV at +1, 0.51 eV at 0, 0.01 eV at −1, 0.02 eV at −2, 0.02 eV at −3 and 0.03 eV at −4. With self-interaction taken out, the study in r²SCAN traps a hole 1.85 eV from the valence-band top, at a charge of −1. Methods can differ by half an eV or more on such a carrier, even on one structure.", "At a charge of −1 the defect can capture an electron from the conduction-band bottom, which frees 4.68 eV. The atoms then move, by 1.3 amu^½ Å in mass-weighted distance, and give 0.84 eV to phonons, so the emission peaks at 3.83 eV. Of that relaxation, 0.24 eV is the correction for the cell's size, mostly for the ions' polarisation beyond it. The motion and its forces are only those within the cell. By the forces that set off that motion, the phonons' mean energy is 94 meV, and so the Huang–Rhys factor is 9.0. That makes the band 0.66 eV wide at half its height in the cold, and 0.68 eV at 300 K. The two states' parabolas cross 4.4 eV up, which is the classical barrier to capture without light. Any error in HSE06's gap passes into these energies. Stiff modes rule the phonons' mean energy, so the Huang–Rhys factor is a lower bound. This hybrid's light, as it's calculated here, wasn't checked against measurement.", "At a charge of +2 at least one starting structure didn't settle, or moved atoms too far out for this cell, and is left out. That near the conduction-band bottom, and at so high a charge, (−2/−4) may not lie in the gap at all, given the error of the correction for the cell's size.", "HSE06 often makes so wide a gap too narrow, by a few tenths of an eV or, in the widest, by over 2 eV, so levels may lie further from one edge or both than is given, and one just inside the true gap may be missed.", "The search can miss holes that are trapped on separate anions, and the hybrid was given a further start for them only where its notes say so, on one choice of atoms. So a state with several holes may lie lower than any here, by some tenths of an eV or more, which would move or add levels on the valence band's side.", "A further hole began with its spin parallel to the others. ", "At a charge of +2 it has moved so far that it is really an interstitial beside a vacancy.", "This Cd has no valence electron left to give once the defect's charge is −2, so at +2 the further holes are on the host's atoms."], "on DD-RSH-CAM": ["Our DFT code then relaxed the perfect cell and ten of the defect's structures in DD-RSH-CAM, on the same lattice. The perfect cell's atoms moved by up to 0.02 Å, which gained 0.04 eV, and the defect's structures were given the same moves beforehand. The valence-band top and the gap of 7.26 eV are DD-RSH-CAM's by our DFT code for the crystal's own cell, whose atoms were relaxed likewise, but on a k-mesh and with its symmetry kept. That widened the gap by 0.02 eV. DD-RSH-CAM's share of exact exchange falls from 100% at short range to 25% at long range, which is the inverse of the crystal's electronic permittivity, and is half way between at 0.3 Å.", "The study in r²SCAN has these doubts. At a charge of +1, but for the move of the valence-band top to HSE06's, holes are bound hardly more deeply than in the perfect crystal, if at all, and may lie on the host. So that charge isn't counted. At a charge of −4, but for the move of the conduction-band bottom to HSE06's, electrons are bound hardly more deeply than in the perfect crystal, if at all, and may lie on the host. So that charge isn't counted. By this method a hole also traps itself in the perfect crystal, by perhaps 0.29 eV, so no more than the rest of its depth binds it to the defect. Whether a charge more positive than 0 is stable isn't known, since that turns on an energy that this method can't give. Whether a charge more negative than −2 is stable isn't known, since that turns on an energy that this method can't give. The hybrid started only from its structures, so a level beside a charge of +1 and −4 isn't settled here either.", "At each structure's end our DFT code searched for a lower electronic state, with the net spin free. The atoms were held in that search, so it can miss a state that is lower only once they have moved. For the states that count it found none more than 0.03 eV lower.", "With r²SCAN, VASP also relaxed the states that are stable or nearly so in a larger supercell, of 168 atoms whose images lie 13.4 Å apart, and corrected them likewise. That changed their energies by +0.29 eV at +3, +0.23 eV at +2, +0.02 eV at +1, +0.03 eV at 0, +0.02 eV at −1, −0.03 eV at −2, +0.12 eV at −3 and 0.00 eV at −4. DD-RSH-CAM wasn't run in that cell, and its energies at those charges are given the same changes. A still larger cell might move a level by up to as much again, either way. Any other charge takes the change of the nearest one that was repeated without a trapped carrier. Where its own hole is spread and not trapped, that state takes the change of the one without it.", "As the Fermi level rises through the gap, the defect's charge seems to go from +4 to +3, then +2, then +1, then 0, then −1, then −2, then −4. (+4/+3) isn't settled, and came out 0.03 eV above the valence-band top and 7.23 eV below the conduction-band bottom. (+3/+2) isn't settled, and came out 0.39 eV above the valence-band top and 6.87 eV below the conduction-band bottom. (+2/+1) isn't settled, and came out 0.70 eV above the valence-band top and 6.56 eV below the conduction-band bottom. (+1/0) isn't settled, and came out 0.99 eV above the valence-band top and 6.27 eV below the conduction-band bottom. (0/−1) lies 1.58 eV above the valence-band top and 5.68 eV below the conduction-band bottom. (−1/−2) lies 2.18 eV above the valence-band top and 5.08 eV below the conduction-band bottom. (−2/−4) isn't settled, and came out 6.62 eV above the valence-band top and 0.65 eV below the conduction-band bottom. It takes more than one electron at once (negative U), and there the charge −3 lies 0.68 eV higher.", "Counting from the valence-band top, the study from r²SCAN's energies, in HSE06's gap of 6.1 eV, has (+1/0) at 0.55 eV; (0/−1) unsettled at 1.04 eV; (−1/−2) at 1.85 eV; (−2/−4) at 6.00 eV. That puts (+1/0) 5.58 eV, (−1/−2) 4.28 eV and (−2/−4) 0.13 eV below HSE06's conduction-band bottom. That study's energy at a charge of −1 isn't plain r²SCAN's, whose self-interaction tends to spread a carrier. The trapped hole's energy is taken from its orbital, as calculated in the same structure without that carrier. Not all of that study's levels are settled.", "At a charge of −2, it has 4 N at 2.07 to 2.11 Å, where Si had 4 N at 1.73 Å. At a charge of −1, with one unpaired electron and 65% of the atoms' spin on one N, it has 4 N at 2.05 to 2.10 Å, where Si had 4 N at 1.73 Å. At a charge of 0, with two unpaired electrons and 68% of the atoms' spin on two N, it has 4 N at 2.04 to 2.10 Å, where Si had 4 N at 1.73 Å. At a charge of −4, it has 4 N at 2.06 to 2.10 Å, where Si had 4 N at 1.73 Å. At a charge of +1, with three unpaired electrons and 69% of the atoms' spin on three N, it has 4 N at 2.07 Å, where Si had 4 N at 1.73 Å.", "The defect's own relaxation in DD-RSH-CAM gained 0.11 eV at +4, 0.13 eV at +3, 0.12 eV at +2, 0.33 eV at +1, 0.31 eV at 0, 0.17 eV at −1, 0.02 eV at −2, 0.03 eV at −3 and 0.05 eV at −4. With self-interaction taken out, the study in r²SCAN traps a hole 1.85 eV from the valence-band top, at a charge of −1. Methods can differ by half an eV or more on such a carrier, even on one structure.", "At a charge of −1 the defect can capture an electron from the conduction-band bottom, which frees 5.08 eV. The atoms then move, by 1.3 amu^½ Å in mass-weighted distance, and give 0.88 eV to phonons, so the emission peaks at 4.20 eV. Of that relaxation, 0.23 eV is the correction for the cell's size, mostly for the ions' polarisation beyond it. The motion and its forces are only those within the cell. By the forces that set off that motion, the phonons' mean energy is 95 meV, and so the Huang–Rhys factor is 9.3. That makes the band 0.68 eV wide at half its height in the cold, and 0.70 eV at 300 K. The two states' parabolas cross 5.0 eV up, which is the classical barrier to capture without light. Any error in DD-RSH-CAM's gap passes into these energies. Stiff modes rule the phonons' mean energy, so the Huang–Rhys factor is a lower bound. This hybrid's light, as it's calculated here, wasn't checked against measurement.", "At a charge of +2 at least one starting structure didn't settle, or moved atoms too far out for this cell, and is left out. That near the valence-band top, and at so high a charge, (+4/+3) may not lie in the gap at all, given the error of the correction for the cell's size.", "The search can miss holes that are trapped on separate anions, and the hybrid was given a further start for them only where its notes say so, on one choice of atoms. So a state with several holes may lie lower than any here, by some tenths of an eV or more, which would move or add levels on the valence band's side."]}, "run_times": ["HSE06 single point, with a search for lower states, in our DFT code, 2 runs (84 atoms): 104 to 182 s each on 8 vCPUs (AMD EPYC).", "HSE06 relaxation, with a search for lower states, in our DFT code, 12 runs (84 atoms): 106 to 1,750 s each on 8 vCPUs (AMD EPYC, Intel Xeon).", "HSE06 band edges of the host in our DFT code (28 atoms): 16 s on 16 vCPUs (AMD EPYC).", "HSE06 relaxation of the host's own cell in our DFT code (28 atoms): 45 s on 8 vCPUs (AMD EPYC).", "HSE06 band edges of the host in our DFT code (28 atoms): 135 s on 8 vCPUs (Intel Xeon).", "DD-RSH-CAM single point, with a search for lower states, in our DFT code, 2 runs (84 atoms): 237 to 355 s each on 8 vCPUs (AMD EPYC, Intel Xeon).", "DD-RSH-CAM relaxation, with a search for lower states, in our DFT code, 11 runs (84 atoms): 117 to 2,583 s each on 8 vCPUs (AMD EPYC, Intel Xeon).", "DD-RSH-CAM band edges of the host in our DFT code (28 atoms): 34 s on 16 vCPUs (AMD EPYC).", "DD-RSH-CAM relaxation of the host's own cell in our DFT code (28 atoms): 90 s on 8 vCPUs (AMD EPYC).", "DD-RSH-CAM band edges of the host in our DFT code (28 atoms): 92 s on 8 vCPUs (AMD EPYC).", "HSE06 single point of a reference in our DFT code, 2 runs (2 atoms): 13 to 33 s each on 8 vCPUs (AMD EPYC).", "r²SCAN single point, with a search for lower states, in our DFT code, 6 runs (84 atoms): 33 to 110 s each on 8 vCPUs (AMD EPYC, Intel Xeon).", "r²SCAN single point of a reference in our DFT code, 2 runs (2 atoms): 3 to 4 s each on 8 vCPUs (AMD EPYC)."]}